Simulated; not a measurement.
{"formula": "C20H18O2", "space_group": "P-1", "property": "relaxed structure and formation energy", "method": {"name": "r²SCAN+rVV10", "program": "dft", "known_error": "On molecular and organic crystals with hydrogen in our tests, none with a Hubbard U, it put 14 formation energies 0.1 eV per atom below their measured enthalpies, and made volumes 5% too small, on average. Its competing phases and elements may have used any of our builds. Put on one zero, their energies agreed within 0.13 meV per atom in nine of ten, but about one magnetic run in fifty ended in another state."}, "notes": ["The hull is built from a list of measured and predicted phases of these elements, in the same method. Most of those were relaxed by a learned potential and then loosely by DFT, which in a few left the potential's cell as it was.", "The formation energy leaves out zero-point energy, which matters with so much hydrogen.", "The cohesive energy is relative to free atoms, and not to free molecules.", "An organic compound can lie far above the hull and still keep, since its bonds change only over high barriers.", "The groups are judged by their atoms' distances, and leave out bonds to metals.", "A label such as C1 counts that element's sites, in the structure's order.", "The formation energy is relative to graphite, H₂ molecules and O₂ molecules.", "Our list of phases has no other structure of this formula, so none was compared.", "In a crystal of molecules, the gap in r²SCAN+rVV10 was typically 35 to 45% narrower than by G₀W₀ in our tests."], "structure": {"cell": {"a": 7.559, "b": 9.067, "c": 10.919, "alpha": 84.6, "beta": 84.79, "gamma": 69.09}, "sites": [["C", "2i", -0.0054, 0.2719, 0.1012], ["C", "2i", 0.0155, 0.3889, 0.7616], ["C", "2i", 0.0349, 0.3152, 0.231], ["C", "2i", 0.056, 0.734, 0.2232], ["C", "2i", 0.0996, 0.4576, 0.2111], ["C", "2i", 0.1431, 0.6003, 0.5617], ["C", "2i", 0.1512, 0.6483, 0.6879], ["C", "2i", 0.1693, 0.0591, 0.3705], ["C", "2i", 0.1764, 0.1738, 0.0314], ["C", "2i", 0.1962, 0.1726, 0.2828], ["C", "2i", 0.242, 0.7066, 0.1782], ["C", "2i", 0.2837, 0.4876, 0.5062], ["C", "2i", 0.2854, 0.4318, 0.1635], ["C", "2i", 0.3233, 0.9308, 0.4114], ["C", "2i", 0.3411, 0.23, 0.0087], ["C", "2i", 0.3555, 0.5554, 0.147], ["C", "2i", 0.381, 0.1516, 0.2333], ["C", "2i", 0.4045, 0.2676, 0.1306], ["C", "2i", 0.4654, 0.9753, 0.7242], ["C", "2i", 0.4936, 0.085, 0.6342], ["H", "2i", 0.0154, 0.6641, 0.5132], ["H", "2i", 0.0334, 0.1481, 0.7526], ["H", "2i", 0.0277, 0.0703, 0.4079], ["H", "2i", 0.0684, 0.616, 0.9545], ["H", "2i", 0.0882, 0.8968, 0.9371], ["H", "2i", 0.1603, 0.3644, 0.7251], ["H", "2i", 0.1906, 0.7538, 0.6812], ["H", "2i", 0.2661, 0.557, 0.7357], ["H", "2i", 0.276, 0.4592, 0.413], ["H", "2i", 0.2968, 0.8027, 0.1677], ["H", "2i", 0.3014, 0.3361, 0.9454], ["H", "2i", 0.3003, 0.8432, 0.4794], ["H", "2i", 0.3244, 0.9863, 0.7631], ["H", "2i", 0.4126, 0.4214, 0.5524], ["H", "2i", 0.3733, 0.1815, 0.5986], ["H", "2i", 0.4572, 0.1368, 0.9643], ["H", "2i", 0.4467, 0.7438, 0.8849], ["H", "2i", 0.5008, 0.5307, 0.1102], ["O", "2i", 0.1305, 0.8111, 0.8817], ["O", "2i", 0.1871, 0.0461, 0.9981]], "relaxed_in": "r²SCAN+rVV10", "before_relaxation": {"source": "a measured one from the Crystallography Open Database", "space_group": "P-1", "cell": {"a": 7.609, "b": 9.161, "c": 11.174, "alpha": 84.2, "beta": 85.71, "gamma": 69.89}, "sites": [["C", "2i", 0.0001, 0.2655, 0.1051], ["C", "2i", 0.0137, 0.3987, 0.7633], ["C", "2i", 0.0404, 0.3068, 0.2321], ["C", "2i", 0.0544, 0.7255, 0.2204], ["C", "2i", 0.1026, 0.4503, 0.2127], ["C", "2i", 0.1328, 0.6135, 0.5652], ["C", "2i", 0.1423, 0.6611, 0.6891], ["C", "2i", 0.1777, 0.052, 0.3692], ["C", "2i", 0.1796, 0.1725, 0.0366], ["C", "2i", 0.2021, 0.167, 0.2839], ["C", "2i", 0.2377, 0.7026, 0.1784], ["C", "2i", 0.2706, 0.5035, 0.5123], ["C", "2i", 0.2862, 0.4287, 0.168], ["C", "2i", 0.3311, 0.9258, 0.409], ["C", "2i", 0.3432, 0.2306, 0.0167], ["C", "2i", 0.3529, 0.5538, 0.1509], ["C", "2i", 0.3842, 0.1499, 0.2366], ["C", "2i", 0.4058, 0.2676, 0.1368], ["C", "2i", 0.4624, 0.9759, 0.7225], ["C", "2i", 0.489, 0.0873, 0.6354], ["H", "2i", 0.022, 0.665, 0.5225], ["H", "2i", 0.0255, 0.1732, 0.7617], ["H", "2i", 0.0554, 0.0601, 0.4004], ["H", "2i", 0.0618, 0.635, 0.9443], ["H", "2i", 0.088, 0.898, 0.9347], ["H", "2i", 0.14, 0.3808, 0.7357], ["H", "2i", 0.1773, 0.7563, 0.6805], ["H", "2i", 0.2434, 0.5775, 0.7317], ["H", "2i", 0.2566, 0.4784, 0.434], ["H", "2i", 0.284, 0.7873, 0.1686], ["H", "2i", 0.3081, 0.3262, 0.9608], ["H", "2i", 0.3126, 0.8484, 0.4668], ["H", "2i", 0.3398, 0.9855, 0.754], ["H", "2i", 0.383, 0.45, 0.5529], ["H", "2i", 0.3844, 0.172, 0.6066], ["H", "2i", 0.4498, 0.1507, 0.9784], ["H", "2i", 0.46, 0.7389, 0.8727], ["H", "2i", 0.4775, 0.5374, 0.1203], ["O", "2i", 0.1228, 0.82, 0.8793], ["O", "2i", 0.1882, 0.0493, 0.9997]]}}, "values": {"formation_energy_eV_per_atom": -0.091, "energy_above_hull_meV_per_atom": 181, "cohesive_energy_eV_per_atom": 5.14, "band_gap_eV": 3.77, "gap_is_direct": true, "least_direct_gap_eV": 3.77, "density_g_per_cm3": 1.39, "volume_Å3_per_atom": 8.68, "magnetic_order": "none", "covalent_groups_of_non_metals_per_formula_unit": {"C20H18O2": 1}, "dimensions_of_bonding": 0, "is_polar": false, "nearest_neighbours_Å": {"H–O": 0.97, "C–H": 1.08, "C–O": 1.22, "C–C": 1.33}, "neighbours": {"C1": "1 H at 1.11 Å, 1 O at 1.39 Å and 2 C at 1.52 and 1.59 Å", "C2, C4, C8, C11, C14, C16, C19 and C20": "1 H at 1.08 to 1.09 Å and 2 C at 1.39 to 1.40 Å (C–C–C 119 to 121°)", "C3": "4 C (2 at 1.53, 1 at 1.54 and 1 at 1.59 Å)", "C5, C10, C13 and C17": "3 C at 1.39 to 1.53 Å", "C6": "1 H at 1.09 Å and 2 C at 1.33 and 1.50 Å (C–C–C 124°)", "C7 and C15": "2 H at 1.09 to 1.10 Å (105 to 109° apart) and 2 C at 1.50 to 1.56 Å (C–C–C 112 to 115°)", "C9": "1 O at 1.22 Å and 2 C at 1.50 and 1.52 Å", "C12": "2 H at 1.08 and 1.09 Å (117° apart) and 1 C at 1.33 Å", "C18": "1 H at 1.09 Å and 3 C (1 at 1.50, 1 at 1.51 and 1 at 1.56 Å)", "H1, H2, H3, H4, H6, H7, H8, H9, H10, H11, H12, H13, H14, H15, H16, H17 and H18": "1 C at 1.08 to 1.11 Å", "H5": "1 O at 0.97 Å, facing 1 O at 1.95 Å (O–H···O 138°)", "O1": "1 H at 0.97 Å and 1 C at 1.39 Å", "O2": "1 C at 1.22 Å"}, "lowest_mixture_of_other_formulas": [{"formula": "CH4", "space_group": "I-43m", "share_of_atoms": 0.438, "formation_energy_eV_per_atom": -0.258, "structure_is_from": "the Materials Project"}, {"formula": "C", "share_of_atoms": 0.412}, {"formula": "H2O", "space_group": "R-3", "share_of_atoms": 0.15, "formation_energy_eV_per_atom": -1.067, "structure_is_from": "the Materials Project"}], "energy_above_that_mixture_meV_per_atom": 181}, "measured": ["Measured at 100 K: a = 7.609 Å, b = 9.161 Å, c = 11.174 Å, α = 84.20°, β = 85.71° and γ = 69.89° (Karama et al., Acta Crystallographica E, 2011; COD 2231507). The relaxed volume is 4.5% smaller. In the measured cell, the relaxed fractional coordinates put every atom but H within 0.17 Å of its measured place, and every H within 0.31 Å. A measured place of H is often rough, above all where it was found with X-rays, which hardly see H and put it too near the atom that it is bonded to."], "notes_on_the_results": {"notes": ["DFT reaches this structure both by itself and after a learned potential has taken the relaxation's first steps. No distortion of lower symmetry was looked for, except any that an order of spins or orbitals brings, so the crystal may be unstable against one.", "The strongest bonds, judged by their lengths, form separate C₂₀H₁₈O₂ groups, and the shortest contact between those is H–O at 1.95 Å. Between atoms other than H it is O–O at 2.76 Å.", "No moments survive from a start with parallel spins.", "The band gap is direct, at a point near k = (0.18, 0.47, −0.25). The conduction bands are as low at the zone-boundary point k = (0, 0.5, 0.5), to within 0.01 eV. Here k is in the reciprocal axes of the conventional cell."]}, "run_times": {"relaxation_and_ground_state": ["The learned potential PET-MAD, first guess at the structure, which DFT may not use (80 atoms): 69 s on 4 vCPUs (AMD EPYC).", "r²SCAN+rVV10 single point, 2 runs (80 atoms, 12 k-points, spin-polarised): 9 to 11 s each on 16 vCPUs (AMD EPYC).", "r²SCAN+rVV10 relaxation, 4 runs (80 atoms): from 11 s (18 k-points, 2 steps) to 43 s (60 k-points, 2 steps) on 16 vCPUs, summing to 1.8 min.", "r²SCAN+rVV10 single point with band energies, 3 runs (80 atoms, 18 k-points): from 15 s (bands at 66 k-points) to 24 s (bands at 30 k-points) on 16 vCPUs, summing to 55 s.", "Together these used 53 vCPU-minutes."]}}